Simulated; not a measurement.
{"formula": "Pu3TeCl7", "space_group": "P3m1", "property": "magnetic ground state among collinear orders", "method": {"name": "r²SCAN+rVV10", "program": "dft", "known_error": "On compounds of Ce, Yb and the actinides in our tests, it told rightly whether a magnet has a net moment or is an antiferromagnet in 29 of 41, and gave moments to 30 of 43 that have no magnetic order."}, "notes": ["The moments are spins alone, and a site's is that within a sphere whose radius is about 0.4 of its atom's shortest bond.", "A label such as Cl2 counts that element's sites, in the structure's order.", "The values with spin–orbit coupling rest on a further run, with no atom moved and the spins started along c. All the others leave it out. A small change in an actinide's spin doesn't show that the coupling matters little.", "A partly filled 5f shell has several states in r²SCAN, and a calculation can end in one that is up to 0.1 eV per atom above the lowest, with another gap and another ranking of the magnetic orders.", "The moments on plutonium are the spins alone, without the orbital moment, which opposes the spin and is usually as large or larger. The real moments on plutonium, and their order, may be quite different, or they may vanish. With five 5f electrons plutonium's real moment is about 1 μB at most, and with six it is zero, so a larger spin here doesn't mean a larger real moment.", "r²SCAN puts the filled 5f levels of plutonium too high and the empty ones too low, so the real gap may be much wider than r²SCAN's, as it was by 1.5 to 2 eV in our tests of three dioxides.", "With spin–orbit coupling a gap in r²SCAN+rVV10 is usually too narrow, so it needn't be nearer the real one than the gap without."], "caution": "Some of these results are doubtful; see the notes after them.", "structure": {"cell": {"a": 8.429, "c": 6.17}, "sites": [["Pu", "3d", 0.1654, 0.8346, 0], ["Te", "1a", 0, 0, 0.3005], ["Cl", "1b", "1/3", "2/3", 0.757], ["Cl", "3d", 0.4829, 0.5171, 0.2297], ["Cl", "3d", 0.8397, 0.1603, 0.7846]], "relaxed_in": "r²SCAN+rVV10", "starting_structure": "a calculated one from the Alexandria database"}, "values": {"magnetic_order": "ferromagnetic", "kind_of_order_is_decided_in_this_method": false, "net_moment_μB_per_formula_unit": 15.0, "magnetisation_T": 0.46, "site_moments_μB": {"Pu": 4.73, "Te": -0.11, "Cl2": -0.03, "Cl3": -0.03}, "with_spin_orbit": {"sizes_of_spin_moments_μB": {"Pu": 4.57}, "net_spin_moment_μB_per_formula_unit": 14.58}, "without_it_on_the_same_k_points": {"sizes_of_spin_moments_μB": {"Pu": 4.73}, "net_spin_moment_μB_per_formula_unit": 15.0}, "list_of_orders": [{"order": "parallel spins", "energy_meV_per_magnetic_atom": 0}, {"order": "spins opposed in none of the Pu–Pu pairs at 4.18 Å, none at 4.25 Å and all at 6.17 Å", "energy_meV_per_magnetic_atom": 0.1}, {"order": "spins opposed in 2/3 of the Pu–Pu pairs at 4.18 Å, none at 4.25 Å and all at 6.17 Å", "energy_meV_per_magnetic_atom": 5.3}, {"order": "spins opposed in 2/3 of the Pu–Pu pairs at 4.18 Å, none at 4.25 Å and none at 6.17 Å", "energy_meV_per_magnetic_atom": 5.4}]}, "ground_state": {"method": "r²SCAN+rVV10", "program": "dft", "energy_above_hull_meV_per_atom": 133}, "notes_on_the_results": {"notes": ["By their coarse meshes of k-points, the list's energies can be several meV off.", "The magnetic order is undecided, since the lowest states are too close to rank with confidence. One of them has opposed spins and no net moment, and the values are for another.", "This is the lowest state found from 13 collinear starts. The list's distances and energies, per Pu, are from rougher runs with fewer k-points, on the structure relaxed from parallel spins. With the full k-points, and relaxed only where that promised a gain, the best other state lies 0.2 meV per Pu higher. The list leaves out further states, from +5.8 up."]}}